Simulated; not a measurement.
{"formula": "AgNiF4", "space_group": "Cmmm", "property": "relaxed structure and formation energy", "method": {"name": "r²SCAN+U (U = 2.4 eV on Ni)", "program": "dft", "known_error": "On oxides and halides with a U in our tests, it missed measured formation enthalpies by 0.03 eV per atom and volumes by 1% on average. Its competing phases and elements may have used any of our builds. Put on one zero, their energies agreed within 0.13 meV per atom in nine of ten, but about one magnetic run in fifty ended in another state."}, "notes": ["A learned potential took the relaxation's first steps, and DFT finished it. No distortion of lower symmetry was looked for, except any that an order of spins or orbitals brings, so the crystal may be unstable against one.", "The hull is built from a list of measured and predicted phases of these elements, in the same method. Most of those were relaxed by a learned potential and then loosely by DFT, which in a few left the potential's cell as it was.", "The energies of the metals with a U, and of O₂, F₂ and Cl₂, each have a shift that is fitted to measured formation enthalpies.", "In our tests on fluorides of Cr and Co, the method favoured the metal's higher valence by about 0.2 eV per metal atom, which bears on the energy above the hull.", "The states at the Fermi level are averaged over about 0.1 eV.", "A label such as F1 counts that element's sites, in the structure's order.", "The formation energy is relative to fcc Ag, Ni's fitted energy and F₂'s fitted energy.", "r²SCAN+U can choose the wrong magnetic order, or give one to a crystal that really has none."], "caution": "Some of these results are doubtful; see the notes after them.", "structure": {"cell": {"a": 6.764, "b": 7.072, "c": 3.21}, "sites": [["Ag", "2a", 0, 0, 0], ["Ni", "2c", 0.5, 0, 0.5], ["F", "4g", 0.3119, 0, 0], ["F", "4j", 0, 0.2279, 0.5]], "relaxed_in": "r²SCAN+U (U = 2.4 eV on Ni)", "before_relaxation": {"source": "a calculated one from the Open Quantum Materials Database", "space_group": "Cmmm", "cell": {"a": 6.765, "b": 6.923, "c": 3.082}, "sites": [["Ag", "2a", 0, 0, 0], ["Ni", "2c", 0.5, 0, 0.5], ["F", "4g", 0.3194, 0, 0], ["F", "4j", 0, 0.2352, 0.5]]}}, "values": {"formation_energy_eV_per_atom": -1.757, "energy_above_hull_meV_per_atom": 68, "band_gap_eV": 0.0, "states_at_fermi_level_per_eV_per_atom": 0.18, "unenhanced_sommerfeld_coefficient_mJ_per_K2_per_mol_of_atoms": 0.43, "density_g_per_cm3": 5.25, "volume_Å3_per_atom": 12.8, "magnetic_order": "ferrimagnetic", "kind_of_order_is_decided_in_this_method": true, "net_moment_μB_per_formula_unit": 1.0, "dimensions_of_bonding": 3, "is_polar": false, "nearest_neighbours_Å": {"Ni–F": 1.92, "Ag–F": 2.11}, "neighbours": {"Ag": "6 F (2 at 2.11 and 4 at 2.27 Å) [AgF₆ octahedron]", "Ni": "6 F (2 at 1.92 and 4 at 2.05 Å) [NiF₆ octahedron, angles 77 to 103°]", "F1": "2 Ni at 2.05 Å and 1 Ag at 2.11 Å", "F2": "1 Ni at 1.92 Å and 2 Ag at 2.27 Å"}, "shortest_distances_of_other_pairs_Å": {"Ag–Ag": 3.21, "Ni–Ni": 3.21, "Ag–Ni": 3.74}, "lowest_mixture_of_other_formulas": [{"formula": "AgF2", "space_group": "Pbca", "share_of_atoms": 0.5, "formation_energy_eV_per_atom": -1.342, "structure_is_from": "the Materials Project"}, {"formula": "NiF2", "space_group": "P4_2/mnm", "share_of_atoms": 0.5, "formation_energy_eV_per_atom": -2.309, "structure_is_from": "the Materials Project"}], "energy_above_that_mixture_meV_per_atom": 68}, "notes_on_the_results": {"notes": ["Through its 6 F, Ag shares edges with 2 Ag, and corners with 8 Ni. Through its 6 F, Ni shares edges with 2 Ni, and corners with 8 Ag.", "Another structure of this formula, one from Alexandria in space group P2_1/c, lies 45 meV per atom below the crystal. That structure has a formation energy of −1.802 eV per atom and 11.9 Å³ per atom, and is listed with 12 atoms in its primitive cell. On its own mesh of k-points, that structure's gap is 0.4 eV in r²SCAN+U (a full calculation may find another magnetic order, and a gap that differs by about 1 eV).", "Occupations of the d shells' natural orbitals, out of 1 for each spin, with U = 2.4 eV on Ni: Ni, majority 1.00 × 2, 0.99 × 2, 0.96 and minority 1.00 × 3, 0.13, 0.09.", "The electrons with a U may settle in several states, and this is the lowest that a search found in this cell.", "It has no gap, as the valence and conduction bands overlap, by at least 0.32 eV.", "The crystal comes out as a metal with its U, which suits insulators: a U favours moments, and an order of charges or orbitals that would open a gap can be missed."]}, "run_times": {"relaxation_and_ground_state": ["The learned potential PET-OMat, first guess at the structure, which DFT may not use (6 atoms): 12 s on 4 vCPUs (AMD EPYC).", "r²SCAN+U single point, 16 runs: from 8 s (6 atoms, 64 k-points, spin-polarised, light settings) to 43 s (6 atoms, 1,100 k-points, spin-polarised) on 4 vCPUs (Intel Xeon), summing to 5.7 min.", "r²SCAN+U single point, 5 runs (spin-polarised): from 12 s (12 atoms, 192 k-points, light settings) to 68 s (24 atoms, 288 k-points) on 16 vCPUs (Intel Xeon), summing to 2.3 min.", "r²SCAN+U search for the lowest filling of the orbitals, 2 runs (6 atoms, 45 k-points, spin-polarised, light settings): 8 to 18 s each on 4 vCPUs (Intel Xeon).", "r²SCAN+U relaxation, 3 runs (spin-polarised): from 25 s (6 atoms, 512 k-points, 7 steps) to 52 s (24 atoms, 128 k-points, 7 steps) on 16 vCPUs (Intel Xeon), summing to 1.9 min.", "r²SCAN+U single point with band energies, 3 runs (6 atoms, 1,152 k-points, spin-polarised): from 9 s (bands at 740 k-points) to 20 s (bands at 443 k-points) on 16 vCPUs, summing to 48 s.", "r²SCAN+U single point with band energies, 2 runs (6 atoms, 1,152 k-points, spin-polarised): 37 s (bands at 19 k-points) and 42 s (bands at 8 k-points) on 4 vCPUs (Intel Xeon).", "Together these used 1.8 vCPU-hours."]}}